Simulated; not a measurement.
{"material": "amorphous SiO₂/largely crystalline HfO₂ with an oxide layer of 50% Be and 50% La, at 3.6×10¹⁴ cations/cm²", "family": "thinner and thicker dipole layers between amorphous silica and largely crystalline hafnia", "design": {"dopant": "La", "codopant": "Be", "share": 50, "cations": 4}, "added_cations_1e14_per_cm2": {"Be": 1.81, "La": 1.81}, "method": "Learned potentials made this structure. NEP89 quenched the two films, and PET-MAD relaxed them, and then, with every mass set to 25 u, melted the middle of the stack at 5000 K, held it at 3200 K for 4.5 ps, cooled it to 1400 K in 9 ps and then to 100 K, and relaxed it. r²SCAN at 500 eV (PAW, Γ point, dipole correction) then relaxed it for up to 12 steps, towards 0.12 eV/Å. Atoms tagged 0 stayed where the potentials put them, and those tagged 2 moved as one body. The undoped stacks' and crystalline oxides' values were calculated beforehand in the DFT code, with the same PAW files. A threshold shift is the vacuum step of a blank, which is the same stack with a layer of HfO₂, less this stack's. The blank's layer has as many cations as this one. What HSE06 adds to the blank is taken from a blank with eight. No cell was tested for whether bonds still join the silica to the hafnia.", "check_against_measurements": "At this dose the method failed its check. With La, Al and Y, mean shifts from the blank were 0.165 V off, where predicting no shift gives 0.166, though the three came out in the measured order. From the stack with no layer, which wasn't the check's zero, they were 0.05 V off. The measured values were interpolated or scaled from other doses, and the other elements and quantities are unchecked at this one. No measured shift was compared for Be. Measured with La alone, in other stacks: −55 mV for each 10¹⁴/cm² (Suarez-Segovia et al., IEEE Electron Device Letters), and −0.35 V from a cap of unknown dose (Sato et al., VLSI Symposium 2008).", "limits": "There is no silicon channel, gate metal or fixed charge, and the layer was put at the interface by hand. The potentials have no explicit long-range electrostatics. PET-MAD's energies favour large dipoles more than r²SCAN's do, so it probably exaggerates differences between layers. The slab's free faces can set its gap. The melt's height is fixed by an assumed volume for each oxide, which the added thickness mostly repeats.", "note": "This is one small glass. Its step scatters from glass to glass by 0.6 to 1.2 V, depending on the layer, so only the mean of many is a prediction. A state's shares are as the DFT code divides it among the atoms, and another division would give other shares.", "zero_of_the_shifts": "The blank only adds HfO₂ to HfO₂, which should shift nothing, yet its vacuum step lies 0.21 ± 0.05 V from that of the stack with no layer, for an unknown cause. So the zero of these shifts is unsure by about that much, and those from the blank were mostly more negative than the measured ones.", "threshold_shift_of_all_cells_V": {"mean": -0.301, "standard_error": 0.077, "cells": 127, "mean_from_the_stack_with_no_layer": -0.089}, "r2SCAN": {"vacuum_step_hafnia_less_silica_eV": -0.98, "slab_gap_eV": 4.146, "highest_filled_state_shares": {"O": 0.87, "Si": 0.01, "Hf": 0.0, "Be": 0.03, "La": 0.08}, "lowest_empty_state_shares": {"O": 0.4, "Si": 0.0, "Hf": 0.6, "Be": 0.0, "La": 0.0}, "threshold_shift_V": -0.408, "largest_force_left_eV_per_angstrom": 0.104, "dopants": {"Be": {"effective_coordination_number": 2.9, "oxygen_bond_angstrom": 1.528, "share_of_its_oxygens_on_Si": 0.6, "share_of_its_oxygens_on_Hf": 0.6}, "La": {"effective_coordination_number": 4.01, "oxygen_bond_angstrom": 2.341, "share_of_its_oxygens_on_Si": 0.44, "share_of_its_oxygens_on_Hf": 0.56}}, "Si_O_Si_bridges": 42, "oxygens_on_one_Si": 13, "O_O_bonds": 0}, "structure_from_the_learned_potentials": {"cell_angstrom": [10.5, 10.5, 27.0], "elements": "O O Si O Si O O O O O Si Si O O O O O O O Si O O Si O O O O O Si O O O O Si O Si O Si O O Si O O O Si O O O Si O Si Si Si Si Si O O O O O O O O O Si Si Si Si O Si O Si O O O Hf O O O O O O O Hf Hf O O O O O Hf Hf O O O O O O Hf Hf O O Hf O Hf O O Hf Hf O Hf Hf O O Hf O Hf O O Hf O O O O O O Hf O Hf O O Hf O O O Hf O Hf Hf O O Hf Hf O Be Be O La O La O O O", "tags": "111011001000011111000100110010101011101010011011010000000011000001111111212212121112222111212211112111111221122112221222212122221122111211222112111111111", "positions_angstrom": [[3.969, 6.545, 14.483], [10.254, 3.879, 9.02], [2.104, 0.565, 9.251], [2.556, 7.418, 8.488], [1.675, 4.759, 11.251], [1.271, 6.197, 14.548], [2.048, 0.667, 7.661], [3.734, 3.728, 5.728], [1.679, 9.54, 9.657], [0.396, 8.59, 7.444], [4.088, 7.032, 8.138], [5.14, 9.681, 6.609], [4.251, 5.845, 7.05], [4.457, 2.422, 11.761], [7.188, 6.778, 10.467], [9.79, 8.053, 12.13], [0.068, 7.41, 9.622], [5.149, 7.279, 12.096], [7.866, 5.01, 7.339], [4.957, 4.532, 6.412], [5.914, 10.472, 7.81], [8.205, 10.489, 9.149], [1.022, 4.642, 8.302], [4.654, 8.32, 7.348], [6.324, 1.476, 10.132], [6.582, 0.562, 16.292], [7.579, 8.41, 7.639], [7.849, 2.363, 8.078], [1.798, 0.382, 14.421], [9.134, 9.117, 5.567], [2.735, 4.726, 12.468], [1.551, 3.405, 7.39], [7.203, 4.243, 9.732], [1.189, 8.236, 8.792], [8.871, 2.393, 16.54], [10.112, 6.902, 11.109], [6.138, 8.972, 9.924], [7.139, 3.821, 8.158], [6.834, 4.893, 12.281], [9.204, 5.132, 5.196], [4.394, 1.35, 13.005], [6.347, 9.361, 5.534], [3.873, 10.435, 5.936], [2.014, 4.887, 9.611], [5.778, 7.518, 10.597], [7.524, 7.031, 5.452], [0.636, 3.526, 11.445], [1.009, 1.576, 9.848], [2.306, 0.413, 6.078], [3.638, 0.901, 9.69], [7.704, 5.474, 5.79], [7.001, 9.549, 8.634], [0.225, 5.644, 5.583], [2.143, 3.384, 5.848], [7.676, 8.526, 6.014], [5.615, 3.677, 7.629], [6.231, 4.824, 5.384], [2.024, 1.841, 5.344], [4.771, 6.756, 9.555], [8.989, 2.104, 10.486], [0.423, 7.21, 5.127], [0.58, 5.734, 7.177], [1.295, 9.807, 5.412], [1.266, 4.502, 5.019], [0.193, 8.676, 5.852], [7.601, 5.284, 10.918], [10.447, 2.752, 10.189], [7.832, 1.528, 9.497], [2.954, 1.259, 13.698], [7.388, 1.853, 17.106], [7.406, 3.011, 18.352], [4.849, 1.189, 10.722], [9.328, 6.961, 20.147], [0.458, 2.949, 17.988], [7.579, 9.714, 21.92], [5.831, 8.425, 21.54], [7.565, 8.354, 17.733], [2.333, 4.441, 19.957], [4.65, 4.097, 14.43], [4.083, 2.031, 21.979], [7.612, 5.566, 18.277], [7.422, 10.199, 13.874], [0.605, 5.513, 18.244], [9.335, 3.182, 21.545], [0.58, 0.597, 20.446], [5.837, 4.433, 19.96], [0.584, 2.031, 21.974], [5.896, 5.668, 16.298], [9.553, 10.434, 16.241], [7.673, 0.527, 18.315], [9.329, 8.426, 21.539], [9.382, 9.322, 17.813], [4.076, 9.715, 21.914], [7.58, 7.273, 21.967], [2.053, 0.302, 16.072], [9.199, 5.546, 11.074], [4.275, 5.84, 18.35], [4.066, 10.458, 18.271], [7.58, 5.842, 20.44], [5.96, 9.755, 17.79], [9.515, 7.856, 16.089], [1.059, 6.244, 11.587], [7.779, 6.689, 16.448], [1.65, 9.412, 13.811], [2.218, 9.629, 17.786], [4.078, 7.275, 21.966], [4.08, 4.47, 21.912], [2.227, 3.953, 17.84], [0.272, 1.552, 16.428], [0.576, 9.716, 21.911], [4.079, 5.844, 20.44], [5.794, 5.888, 13.668], [4.035, 3.2, 17.902], [7.585, 2.029, 21.981], [4.081, 0.597, 20.452], [0.582, 4.472, 21.908], [4.162, 6.818, 16.559], [5.834, 9.684, 19.962], [2.331, 6.964, 20.142], [5.835, 3.179, 21.547], [2.333, 1.711, 20.158], [7.245, 6.885, 14.499], [5.83, 6.958, 20.15], [0.57, 8.269, 18.06], [2.328, 9.687, 19.956], [9.333, 4.436, 19.957], [2.334, 3.183, 21.543], [5.834, 1.708, 20.165], [2.594, 4.567, 14.57], [2.467, 7.991, 16.594], [9.331, 1.712, 20.161], [7.582, 0.594, 20.453], [2.573, 5.404, 16.49], [0.597, 0.356, 18.254], [5.182, 8.481, 16.565], [2.33, 8.427, 21.536], [0.376, 1.134, 14.368], [5.737, 4.263, 17.863], [0.58, 5.846, 20.435], [7.585, 4.47, 21.915], [9.325, 9.687, 19.96], [9.22, 4.091, 17.9], [0.693, 6.716, 16.553], [0.581, 7.276, 21.962], [6.535, 0.486, 14.714], [5.451, 2.922, 15.009], [5.481, 1.574, 14.191], [2.542, 7.557, 12.968], [9.342, 5.35, 16.341], [9.324, 9.324, 14.037], [1.758, 3.159, 15.767], [6.317, 2.966, 16.272], [4.738, 0.087, 11.988]]}, "structure_after_r2SCAN": {"cell_angstrom": [10.5, 10.5, 27.0], "elements": "O O Si O Si O O O O O Si Si O O O O O O O Si O O Si O O O O O Si O O O O Si O Si O Si O O Si O O O Si O O O Si O Si Si Si Si Si O O O O O O O O O Si Si Si Si O Si O Si O O O Hf O O O O O O O Hf Hf O O O O O Hf Hf O O O O O O Hf Hf O O Hf O Hf O O Hf Hf O Hf Hf O O Hf O Hf O O Hf O O O O O O Hf O Hf O O Hf O O O Hf O Hf Hf O O Hf Hf O Be Be O La O La O O O", "tags": "111011001000011111000100110010101011101010011011010000000011000001111111212212121112222111212211112111111221122112221222212122221122111211222112111111111", "positions_angstrom": [[4.166, 6.868, 14.295], [10.268, 3.872, 9.024], [2.137, 0.562, 9.247], [2.556, 7.418, 8.488], [1.74, 4.823, 11.208], [1.527, 6.587, 14.353], [2.048, 0.667, 7.661], [3.734, 3.728, 5.728], [1.696, 9.539, 9.662], [0.396, 8.59, 7.444], [4.088, 7.032, 8.138], [5.14, 9.681, 6.609], [4.251, 5.845, 7.05], [4.584, 2.627, 11.495], [7.244, 6.799, 10.335], [9.93, 8.156, 12.079], [0.064, 7.41, 9.59], [5.277, 7.432, 12.034], [7.866, 5.01, 7.339], [4.957, 4.532, 6.412], [5.914, 10.472, 7.81], [8.248, 10.467, 9.109], [1.022, 4.642, 8.302], [4.654, 8.32, 7.348], [6.394, 1.455, 10.057], [6.904, 0.974, 16.009], [7.579, 8.41, 7.639], [7.849, 2.363, 8.078], [2.0, 0.764, 14.16], [9.134, 9.117, 5.567], [2.862, 4.813, 12.351], [1.551, 3.405, 7.39], [7.254, 4.25, 9.736], [1.189, 8.236, 8.792], [9.154, 2.849, 16.27], [10.183, 6.95, 11.108], [6.148, 9.014, 9.913], [7.139, 3.821, 8.158], [6.939, 5.047, 12.288], [9.204, 5.132, 5.196], [4.563, 1.703, 12.85], [6.347, 9.361, 5.534], [3.873, 10.435, 5.936], [2.043, 4.915, 9.565], [5.845, 7.543, 10.526], [7.524, 7.031, 5.452], [0.694, 3.595, 11.429], [1.091, 1.6, 9.884], [2.306, 0.413, 6.078], [3.689, 0.86, 9.639], [7.704, 5.474, 5.79], [7.001, 9.549, 8.634], [0.225, 5.644, 5.583], [2.143, 3.384, 5.848], [7.676, 8.526, 6.014], [5.615, 3.677, 7.629], [6.231, 4.824, 5.384], [2.024, 1.841, 5.344], [4.787, 6.772, 9.549], [9.063, 2.071, 10.476], [0.423, 7.21, 5.127], [0.58, 5.734, 7.177], [1.295, 9.807, 5.412], [1.266, 4.502, 5.019], [0.193, 8.676, 5.852], [7.668, 5.336, 10.882], [10.508, 2.768, 10.204], [7.907, 1.509, 9.472], [3.141, 1.741, 13.562], [7.687, 2.281, 16.846], [7.698, 3.449, 18.096], [4.908, 1.262, 10.615], [9.636, 7.416, 19.88], [0.707, 3.356, 17.781], [7.886, 10.169, 21.653], [6.139, 8.88, 21.274], [7.858, 8.798, 17.487], [2.64, 4.896, 19.69], [4.842, 4.423, 14.31], [4.39, 2.486, 21.712], [7.882, 6.008, 17.994], [7.647, 10.642, 13.538], [0.88, 5.926, 18.007], [9.642, 3.637, 21.278], [0.888, 1.052, 20.179], [6.144, 4.888, 19.693], [0.892, 2.486, 21.707], [6.177, 6.066, 15.952], [9.788, 10.867, 16.005], [7.959, 0.979, 18.051], [9.637, 8.881, 21.272], [9.678, 9.744, 17.567], [4.383, 10.17, 21.648], [7.887, 7.728, 21.7], [2.269, 0.645, 15.795], [9.257, 5.609, 11.079], [4.637, 6.303, 18.088], [4.365, 10.885, 17.987], [7.888, 6.297, 20.173], [6.254, 10.189, 17.512], [9.806, 8.299, 15.855], [1.145, 6.313, 11.541], [8.077, 7.146, 16.189], [1.899, 9.825, 13.463], [2.513, 10.055, 17.526], [4.385, 7.73, 21.699], [4.388, 4.926, 21.645], [2.485, 4.347, 17.627], [0.526, 1.965, 16.199], [0.884, 10.172, 21.644], [4.386, 6.299, 20.173], [6.043, 6.214, 13.642], [4.326, 3.647, 17.666], [7.892, 2.484, 21.714], [4.389, 1.052, 20.186], [0.89, 4.927, 21.641], [4.426, 7.244, 16.32], [6.142, 10.139, 19.695], [2.639, 7.419, 19.876], [6.142, 3.634, 21.28], [2.641, 2.166, 19.891], [7.544, 7.333, 14.256], [6.138, 7.413, 19.883], [0.872, 8.695, 17.812], [2.636, 10.142, 19.69], [9.64, 4.891, 19.69], [2.641, 3.638, 21.276], [6.141, 2.163, 19.898], [2.85, 4.906, 14.41], [2.768, 8.415, 16.35], [9.639, 2.167, 19.894], [7.89, 1.049, 20.186], [2.832, 5.814, 16.316], [0.897, 0.783, 17.993], [5.506, 8.876, 16.304], [2.637, 8.882, 21.269], [0.587, 1.524, 14.123], [6.03, 4.695, 17.597], [0.887, 6.301, 20.168], [7.893, 4.925, 21.648], [9.632, 10.142, 19.693], [9.506, 4.53, 17.645], [0.973, 7.136, 16.329], [0.888, 7.731, 21.695], [6.8, 0.903, 14.438], [5.674, 3.264, 14.822], [5.696, 1.954, 13.974], [2.681, 7.844, 12.748], [9.642, 5.8, 16.097], [9.527, 9.751, 13.762], [2.008, 3.533, 15.602], [6.599, 3.368, 16.026], [4.819, 0.311, 11.984]]}, "run_times": ["melt and quench of 2 cells with the learned potential PET-MAD, 64 runs (153 atoms): 1,815 to 4,744 s each on 4 vCPUs (AMD EPYC, Intel Xeon).", "r²SCAN relaxation, 127 runs (153 atoms): 96 to 649 s each on 16 vCPUs (AMD EPYC, Intel Xeon).", "HSE06 single point, 4 runs (153 atoms): 370 to 755 s each on 16 vCPUs (AMD EPYC, Intel Xeon)."]}